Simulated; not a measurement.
{"formula": "Sr2La2MgRuO8", "space_group": "P4/mmm", "property": "orbital make-up of the electronic states", "method": {"name": "r²SCAN, with Löwdin's projections of the states", "program": "our DFT code", "known_error": "In our tests on 61 crystals, our DFT code and VASP agreed within 0.05 eV on a centre and 1 point on a share nine times in ten, but another choice of orbitals often changes a share by 10 to 60% of itself, and typically moves a centre by 0.1 eV, or by 0.3 for an early metal's d and 0.7 for a metal's p."}, "notes": ["Our DFT code projects the states on free atoms' orbitals, made orthogonal by Löwdin's method, and our own script averages over energy, so counts and shares are approximate.", "A shell's centre is the mean energy of the middle 80% of its filled states, over all its element's atoms, and its marks are the means around their 10% and 90% points. Its count includes its share of the bonds, so a formally empty shell has one too.", "What a shell has below the lowest energy that is counted, as in the 2s bands of N, O and F, is left out, so its count can be short.", "Energies are from the Fermi level, and states are counted down to −12 eV. A shell may have gaps between its marks, so its centre is a mean and needn't be a level. Weight in a distant band can pull a mark far out, and the centre too.", "Densities of states are of both spins, and are converged to about 5%, except beside narrow peaks and in dips. Those at the Fermi level are averaged over about 0.1 eV, so beside a steep edge they take in its tail.", "The rest of the states lies in shells that aren't named, such as most elements' outer s, or in no orbital, as between the atoms. Most metals' empty p shells aren't projected on, so their neighbours' counts and shares take in part of that weight.", "The empty d shell of Sr is projected on for the shares, and not for the counts.", "The d shells of Sr and La are wide enough to take in part of the neighbours' states, so their weight in the filled states and at the Fermi level can be too high.", "The f shell of La is empty in the free atom, so its count is mixed in from other states, and its weight in the filled states and at the Fermi level depends much on the projection.", "The remaining notes are on the crystal's structure and ground state.", "Without a U, r²SCAN can turn an insulating oxide or halide with moments into a metal.", "r²SCAN can give a metal moments that are too large, or that the real one lacks, and can choose the wrong order."], "caution": "The crystal's structure or ground state is in some doubt; see the notes after the results.", "structure": {"cell": {"a": 3.87, "c": 12.663}, "sites": [["Sr", "2g", 0, 0, 0.3553], ["La", "2h", 0.5, 0.5, 0.137], ["Mg", "1a", 0, 0, 0], ["Ru", "1d", 0.5, 0.5, 0.5], ["O", "2e", 0, 0.5, 0.5], ["O", "2f", 0, 0.5, 0], ["O", "2g", 0, 0, 0.1704], ["O", "2h", 0.5, 0.5, 0.3353]], "relaxed_in": "r²SCAN", "starting_structure": "a calculated one from the Alexandria database"}, "values": {"filled_shells": {"La 5d": {"electrons_per_atom": 1.2, "centre_eV": -3.19, "lower_mark_eV": -4.5, "upper_mark_eV": -2.2}, "La 4f": {"electrons_per_atom": 0.2, "centre_eV": -2.42, "lower_mark_eV": -4.1, "upper_mark_eV": -1.4}, "Ru 4d": {"electrons_per_atom": 5.9, "centre_eV": -4.03, "lower_mark_eV": -7.4, "upper_mark_eV": -0.5}, "O 2p": {"electrons_per_atom": 5.1, "centre_eV": -3.12, "lower_mark_eV": -5.8, "upper_mark_eV": -1.5}}, "states_at_the_fermi_level_per_eV_per_atom": 0.11, "mean_states_per_eV_per_atom_in_ranges_from_the_fermi_level": {"−1.5 to 0 eV": 0.3, "−0.3 to 0 eV": 0.12, "0 to 0.3 eV": 0.086, "0 to 1.5 eV": 0.11}, "shares_at_the_fermi_level_percent": {"Ru 4d": 64, "O 2p": 29, "Sr 4d": 3, "La 5d": 1, "the rest": 2}, "states_at_the_fermi_level_per_eV_per_atom_of_its_element": {"Sr 4d": 0.026, "La 5d": 0.006, "La 4f": 0.003, "Ru 4d": 0.98, "O 2p": 0.055}}, "ground_state": {"method": "r²SCAN", "program": "our DFT code", "energy_above_hull_meV_per_atom": 57, "magnetic_order": "ferrimagnetic", "kind_of_order_is_decided_in_this_method": false}, "notes_on_the_results": {"notes": ["Within 1.5 eV of the Fermi level the density of states, per eV and atom and averaged over about 0.1 eV, is highest (0.77) at −1.35 eV. Within 1.5 eV of the Fermi level it is lowest (0.066) at +0.25 eV.", "The remaining notes are on the crystal's structure and ground state.", "The magnetic order is undecided, since the lowest states are too close to rank with confidence.", "In its magnetic order, a distortion strains the crystal by up to 0.2% and shifts atoms by up to 0.02 Å, which is averaged out in the structure that is given.", "The ground state leaves out spin–orbit coupling, which is strong on Ru, and can change or remove the moments, and with them the order and any gap."]}, "run_times": {"this_property": ["Our DFT code, r²SCAN single point with density of states, 2 runs (56 atoms, 81 k-points, 510-point k-mesh for the density of states, spin-polarised): 7.7 to 14 min each on 16 vCPUs.", "Of these, the runs added for the analysis of the shells (methods run: r²SCAN) used 2.0 vCPU-hours.", "Of these, the runs added for the analysis of the Fermi level (methods run: r²SCAN) used 3.7 vCPU-hours.", "A calculation may also rest on runs that weren't added for it."]}}